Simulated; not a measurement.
{"formula": "LiCoN", "space_group": "Pnma", "property": "magnetic ground state among collinear orders", "method": {"name": "r²SCAN", "program": "dft", "known_error": "On insulators without a U in our tests, it told rightly whether a magnet has a net moment or is an antiferromagnet in 124 of 135, missed measured ordered moments by 0.4 μB on average, and gave an order to 9 of 22 that really have none. Its competing phases and elements may have used any of our builds. Put on one zero, their energies agreed within 0.13 meV per atom in nine of ten, but about one magnetic run in fifty ended in another state."}, "notes": ["The moments are spins alone, and a site's is that within a sphere whose radius is about 0.4 of its atom's shortest bond.", "r²SCAN puts the magnetic metals Cr, Fe and Co too low in energy beside many of their compounds, so this crystal's energy above the hull may be too high."], "caution": "Some of these results are doubtful; see the notes after them.", "structure": {"cell": {"a": 9.968, "b": 2.849, "c": 4.255}, "sites": [["Li", "4c", 0.0515, 0.25, 0.202], ["Co", "4c", 0.2181, 0.25, 0.7335], ["N", "4c", 0.358, 0.25, 0.439]], "relaxed_in": "r²SCAN", "starting_structure": "a calculated one from the Materials Project"}, "values": {"magnetic_order": "antiferromagnetic", "kind_of_order_is_decided_in_this_method": true, "net_moment_μB_per_formula_unit": 0.0, "site_moments_μB": {"Co": [1.39, -1.39]}, "list_of_orders": [{"order": "the ground state's order (spins opposed in half of the Co–Co pairs at 2.64 Å, none at 4.25 Å, 1/4 at 4.99 Å and 5/6 at 5.12 Å)", "energy_meV_per_magnetic_atom": -84}, {"order": "spins opposed in half of the Co–Co pairs at 2.64 Å, none at 4.25 Å, half at 4.99 Å and 5/6 at 5.12 Å", "energy_meV_per_magnetic_atom": -82}, {"order": "spins opposed in half of the Co–Co pairs at 2.64 Å, none at 4.25 Å, 3/4 at 4.99 Å and 5/6 at 5.12 Å", "energy_meV_per_magnetic_atom": -80}, {"order": "spins opposed in half of the Co–Co pairs at 2.64 Å, all at 4.25 Å, 1/4 at 4.99 Å and 1/6 at 5.12 Å", "energy_meV_per_magnetic_atom": -50}, {"order": "spins opposed in all of the Co–Co pairs at 2.64 Å, none at 4.25 Å, half at 4.99 Å and none at 5.12 Å (0.7 μB on Co)", "energy_meV_per_magnetic_atom": -13.9}, {"order": "parallel spins (0.3 μB on Co)", "energy_meV_per_magnetic_atom": 0}]}, "ground_state": {"method": "r²SCAN", "program": "dft", "energy_above_hull_meV_per_atom": 14}, "notes_on_the_results": {"notes": ["By their coarse meshes of k-points, the list's energies can be several meV off.", "Spins are opposed in half of the Co–Co pairs at 2.64 Å and in all at 2.85 Å. The spins form (010) layers 1.4 Å apart, two up and two down.", "This is the lowest state found from 29 collinear starts. The list's distances and energies, per Co, are from rougher runs with fewer k-points, on one structure close to the final one. With the two compared states relaxed and with the full k-points, this state lies 55 meV per Co below the state without moments. The list leaves out further states, from −13.3 up.", "In its magnetic order, a distortion strains the crystal by up to 0.5% and shifts atoms by up to 0.02 Å, which is averaged out in the structure that is given. Before that averaging, Co has 3 N (1 at 1.82, 1 at 1.85 and 1 at 1.87 Å).", "Calculated moments can open a gap as narrow as this crystal's in one that is really a metal, as r²SCAN's do in TaSe₂, though a real gap may also be wider."]}}